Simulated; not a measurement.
{"formula": "AuZr4N3", "space_group": "P6_3/mmc", "property": "band gap", "method": {"name": "HSE06, without phonons or spin–orbit coupling, but for the values that name the coupling", "program": "dft", "known_error": "In our tests HSE06 closed several narrow gaps, of up to 0.3 eV, and an optical one of 0.75 eV. A zero can also be false where the real crystal has a lower symmetry."}, "notes": ["The calculation keeps the crystal's symmetry, so it could miss a gap that needs orbitals or charges to order, or atoms to pair."], "values": {"band_gap_eV": 0.0, "band_gap_with_spin_orbit_eV": 0.0}, "structure": {"cell": {"a": 3.268, "c": 24.647}, "sites": [["Au", "2c", "1/3", "2/3", 0.25], ["Zr", "4e", 0, 0, 0.1582], ["Zr", "4f", "1/3", "2/3", 0.0547], ["N", "2a", 0, 0, 0], ["N", "4f", "1/3", "2/3", 0.6068]], "relaxed_in": "r²SCAN", "starting_structure": "a calculated one from the Open Quantum Materials Database"}, "ground_state": {"method": "r²SCAN", "program": "dft", "energy_above_hull_meV_per_atom": 74, "band_gap_eV": 0.0, "band_gap_with_spin_orbit_eV": 0.0, "magnetic_order": "none"}, "notes_on_the_results": {"notes": ["When HSE06 is made self-consistent with spin–orbit coupling, there is still no gap."]}, "run_times": {"this_property": ["HSE06 single point with band energies (16 atoms, 128 k-points, bands at 7 k-points): 55 s on 16 vCPUs (AMD EPYC).", "r²SCAN+SOC single point with band energies (16 atoms, 200 k-points, with a search for the band edges over many further k-points): 33 s on 16 vCPUs (Intel Xeon).", "HSE06+SOC single point with band energies (16 atoms, 128 k-points, bands at 3 k-points): 10 min on 32 vCPUs (Intel Xeon).", "Together these used 5.8 vCPU-hours."]}}